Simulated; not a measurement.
{"formula": "KCeAlS4", "space_group": "P2_1/m", "property": "band gap", "method": {"name": "HSE06, without phonons or spin–orbit coupling, but for the values that name the coupling", "program": "dft", "known_error": "In our three tests on gaps that end in an empty f level, HSE06 without spin–orbit coupling lay 0 to 1.1 eV above the measured optical gap."}, "notes": ["The remaining notes are on the crystal's structure and ground state.", "r²SCAN leaves the 4f electron of trivalent Ce at the Fermi level, which can make an insulator a metal. A partly filled 4f shell has several states in r²SCAN, and a calculation can end in one that is up to 0.1 eV per atom above the lowest."], "caution": "The crystal's structure or ground state is in some doubt; see the notes after the results.", "values": {"band_gap_eV": 1.32, "gap_type": "direct", "valence_top_at": "Γ", "conduction_bottom_at": "Γ", "least_direct_gap_eV": 1.32, "band_gap_with_spin_orbit_eV": 1.23}, "structure": {"cell": {"a": 6.526, "b": 6.502, "c": 8.599, "beta": 108.26}, "sites": [["K", "2e", 0.2389, 0.25, 0.4409], ["Ce", "2e", 0.267, 0.25, 0.9439], ["Al", "2e", 0.7268, 0.25, 0.8229], ["S", "2e", 0.9292, 0.25, 0.6604], ["S", "2e", 0.9417, 0.25, 0.0817], ["S", "4f", 0.4897, 0.5079, 0.7884]], "relaxed_in": "r²SCAN+rVV10", "starting_structure": "a calculated one from the Alexandria database"}, "ground_state": {"method": "r²SCAN+rVV10", "program": "dft", "energy_above_hull_meV_per_atom": 78, "band_gap_eV": 0.54, "magnetic_order": "none"}, "notes_on_the_results": {"notes": ["The gap with spin–orbit coupling is HSE06's, less the 0.09 eV that the coupling takes from the gap in r²SCAN on this structure.", "The remaining notes are on the crystal's structure and ground state.", "Its Ce comes out tetravalent, with no moment, which is doubtful in a compound without N, O, F or Cl: in our tests Ce was trivalent in all 30 such compounds that had a gap and a measured structure, though most of their formulas ask for that. So the real crystal, if it exists, may have moments on Ce, and then a narrower gap or none, whatever the method's usual error."]}, "run_times": {"this_property": ["HSE06 single point with band energies (14 atoms, 48 k-points, bands at 7 k-points): 7.6 min on 16 vCPUs (Intel Xeon).", "r²SCAN single point (14 atoms, 30 k-points): 24 s on 4 vCPUs (Intel Xeon).", "r²SCAN single point (14 atoms, 120 k-points): 12 s on 16 vCPUs (Intel Xeon).", "r²SCAN single point with band energies, 2 runs (14 atoms, 72 k-points): 12 s (bands at 25 k-points) and 13 s (bands at 128 k-points) on 16 vCPUs (Intel Xeon).", "r²SCAN+SOC single point with band energies (14 atoms, 48 k-points, with a search for the band edges over many further k-points): 21 s on 16 vCPUs (Intel Xeon).", "Together these used 2.3 vCPU-hours.", "Of these, the runs added for a study of the band edges with spin–orbit coupling (methods run: r²SCAN, r²SCAN+SOC) used 17 vCPU-minutes.", "A calculation may also rest on runs that weren't added for it."]}}